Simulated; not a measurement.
{"material": "amorphous B₆₀H₃₄Si₆ at 1.976 g/cm³", "nominal_atomic_percent": {"B": 60.0, "H": 34.0, "Si": 6.0}, "how_its_cells_were_made": "Learned potentials (NEPs) cooled 6 melts of about 131 atoms (starting temperature 2000 to 2400 K) at 4.4 to 5.2 K/ps, at the stated density. Of several coolings of each, the amorphous one of lowest energy was annealed by the learned potential PET-MAD. The amorphous ones were 6 from NEP89. VASP, in r²SCAN+rVV10 without spin, then relaxed each glass's atoms at 0 K. Springs hindered gas molecules from forming while it was hot. The density is an input. So fast a quench leaves far more dangling bonds than a real film has, and the composition may really crystallise or unmix.", "cell": "Number 3 of 6. One cell's values scatter about the glass's.", "atoms_in_the_cell": {"B": 79, "H": 45, "Si": 8}, "structure": {"method": "A learned potential's quench, last relaxed in r²SCAN+rVV10 by our DFT code.", "cubic_cell_side_angstrom": 9.812, "positions_angstrom": {"B": [[0.36, 3.75, 5.05], [3.48, 2.33, 2.35], [3.24, 3.42, 5.13], [5.96, 9.21, 5.88], [5.65, 0.53, 8.9], [4.33, 9.06, 6.37], [6.13, 3.2, 3.45], [8.19, 7.34, 5.12], [1.68, 8.39, 0.84], [3.6, 3.59, 1.15], [6.96, 6.13, 5.06], [5.81, 0.77, 1.89], [6.49, 4.4, 2.08], [1.61, 9.79, 5.94], [0.87, 6.41, 8.7], [6.89, 1.62, 3.07], [1.35, 6.64, 3.28], [8.35, 2.12, 1.57], [3.69, 1.67, 4.89], [5.19, 6.33, 5.33], [7.94, 3.83, 1.16], [2.71, 3.33, 7.03], [5.8, 7.34, 8.08], [4.14, 0.75, 2.14], [8.51, 7.76, 6.79], [9.13, 5.05, 1.01], [0.66, 3.17, 6.65], [1.63, 4.96, 2.83], [9.77, 5.75, 2.52], [5.44, 9.1, 7.71], [5.14, 4.4, 0.99], [7.52, 1.13, 9.8], [1.79, 3.8, 4.07], [7.81, 2.8, 9.64], [7.12, 8.53, 7.48], [0.49, 1.22, 6.74], [3.3, 0.57, 6.25], [8.06, 6.1, 6.4], [4.15, 7.86, 7.68], [3.25, 1.82, 7.77], [4.64, 0.37, 0.52], [6.6, 7.85, 4.62], [2.42, 4.86, 1.2], [7.43, 6.82, 7.8], [8.92, 6.76, 1.31], [4.08, 2.29, 6.37], [0.75, 4.35, 1.53], [4.77, 3.74, 2.52], [1.81, 4.27, 5.76], [0.11, 7.73, 0.13], [2.93, 6.84, 0.9], [9.22, 6.23, 9.55], [7.66, 3.29, 2.78], [7.51, 0.53, 1.74], [1.98, 0.62, 7.45], [4.87, 3.37, 9.51], [2.56, 2.31, 3.77], [2.34, 0.66, 4.54], [3.84, 7.33, 6.01], [4.34, 1.73, 9.12], [3.29, 1.6, 0.81], [9.67, 2.19, 5.36], [6.37, 5.73, 6.71], [7.62, 8.83, 5.78], [4.88, 8.16, 4.98], [0.6, 0.79, 4.81], [4.66, 6.27, 7.12], [5.22, 2.04, 2.61], [0.11, 2.13, 2.25], [0.46, 7.7, 2.04], [6.55, 4.0, 0.03], [6.43, 9.73, 0.52], [2.22, 7.72, 2.33], [0.73, 2.35, 3.85], [6.2, 2.3, 8.89], [1.58, 2.22, 7.85], [2.32, 5.72, 9.41], [2.84, 6.11, 2.5], [0.73, 4.91, 9.65]], "H": [[1.42, 8.62, 5.93], [9.73, 8.59, 2.6], [5.56, 7.39, 2.21], [6.61, 5.52, 2.43], [1.15, 2.44, 8.92], [6.74, 4.94, 9.15], [3.83, 6.13, 3.18], [4.44, 8.45, 3.84], [8.56, 3.07, 8.76], [4.93, 5.59, 0.69], [8.1, 6.31, 8.85], [6.69, 8.18, 3.47], [8.39, 0.68, 9.13], [0.39, 0.79, 9.63], [9.74, 9.8, 4.26], [6.32, 4.53, 6.93], [5.83, 7.08, 9.41], [1.23, 6.85, 4.43], [8.33, 0.02, 5.44], [1.87, 5.43, 6.0], [1.89, 9.57, 8.3], [9.33, 8.66, 9.49], [8.17, 9.44, 2.12], [8.4, 3.73, 3.57], [4.69, 1.28, 4.37], [7.65, 9.25, 8.24], [9.03, 5.57, 3.41], [7.85, 7.19, 1.62], [4.7, 4.13, 8.53], [8.8, 5.21, 6.59], [9.36, 4.57, 4.91], [9.71, 3.73, 7.37], [6.04, 3.52, 4.63], [0.63, 3.98, 8.98], [6.7, 8.58, 0.47], [9.33, 0.84, 7.32], [0.88, 1.05, 2.05], [2.75, 7.1, 5.63], [4.18, 9.04, 0.37], [0.76, 3.05, 1.46], [9.55, 8.13, 7.19], [9.04, 7.39, 4.32], [7.2, 5.29, 4.28], [8.46, 2.15, 5.34], [0.7, 6.3, 7.53]], "Si": [[3.1, 9.26, 3.21], [4.47, 4.72, 4.28], [3.42, 4.92, 7.96], [6.03, 2.25, 6.87], [2.47, 7.72, 8.93], [6.95, 1.0, 5.11], [1.55, 0.6, 0.66], [4.87, 7.26, 0.92]]}}, "density": {"method": "It's an input.", "g_per_cm3": 1.98}, "pressure": {"method": "The static pressure at that density, in r²SCAN+rVV10 by our DFT code.", "known_error": "It was within 1.5 GPa of VASP's in 19 films. It depends on the quench, and isn't a prediction of a deposited film's stress.", "gpa": 5.8}, "thermal_conductivity": {"method": "Calculated by the harmonic theory of Allen and Feldman, in r²SCAN+rVV10 without spin, by our plane-wave PAW DFT code. That relaxed the cell's atoms again at its volume, to 0.003 eV/Å, and found its force constants by perturbation theory, at 500 eV and the k-point (¼, ¼, ¼). They were interpolated to 4×4×4 wavevectors. The long-ranged forces of the Born charges are left out in this cell, where the filled and empty levels at that k-point, which may be a defect's, lie within 0.5 eV, and the levels there are smeared by 0.05 eV. A mode's diffusivity sums its couplings to the others by the heat flux, and we gave that sum's delta function a Gaussian's standard deviation of 2 meV, which is four spacings of the lower half of the modes. The modes have Bose–Einstein statistics, and the structure is frozen at every temperature. Anharmonicity, the long free paths of sound waves, any electrons' heat and a film's interfaces are left out.", "known_error": "It failed its check, and can read far too low. For 17 films of silicon nitride, silicon and carbon at room temperature, it gave a median 0.7 of the measured value, and 0.4 to 1.0 for eight in ten. It told them apart no better than one constant does. Hydrogenated silicon came out at a third of the measured value, and a bulk diamond-like carbon at under a tenth. Three carbon films read 0.8 to 1.5 at room temperature, and 0.4 to 0.9 at 100 K.", "cautions": ["Some of these results are doubtful; see the notes after them."], "at_300_k_w_per_m_k": 0.775, "along_x_y_and_z_at_300_k_w_per_m_k": [0.679, 0.824, 0.821], "by_temperature_w_per_m_k": {"100 K": 0.316, "150 K": 0.467, "200 K": 0.591, "250 K": 0.693, "300 K": 0.775, "400 K": 0.892, "500 K": 0.966, "600 K": 1.01}, "notes_on_the_results": {"cautions": ["In this cell, halving or doubling the Gaussian changes the value at 100 K by 19%."]}}, "run_times": ["r²SCAN+rVV10 relaxation, perturbation theory and Allen–Feldman sums in our DFT code (132 atoms): 447 s on 16 vCPUs (AMD EPYC)."]}